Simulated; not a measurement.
{"material": "amorphous Hf₀.₆Al₀.₄O₁.₈ on monolayer MoTe₂", "family": "amorphous insulators on monolayer channels", "design": {"channel": "MoTe2", "host": "Hf", "guest": "Al", "share": 0.4, "nitrogen": 0}, "what": "one periodic stack of amorphous Hf₀.₆Al₀.₄O₁.₈ and monolayer MoTe₂, with two interfaces", "formula": "Al20Hf30Mo12H8O94Te24", "method": "A stack is periodic, with one perfect trigonal prismatic sheet of 12 formula units between the two faces of a film of the insulator. The film was melted and quenched alone by the learned potential PET-MAD, with every mass set to 25 u, and four hydrogens on each face, which extra anions balance (two H₂O in an oxide). Restraints kept it within 21 Å, the anions apart, and each hydrogen on an anion near its face. That potential, with D3's dispersion, laid the sheet on the film and set the stack's height. Then r²SCAN+rVV10 relaxed its atoms for up to about eight steps at Γ, and r²SCAN at one other k-point lined up the sheet and the film's middle by the potentials at their atoms. The insulator's edges are medians over 6 cells of the glass alone, which PET-MAD quenched and r²SCAN relaxed. They are from PBE0 with 1/ε∞ of exact exchange, in one snapshot of PET-MAD's zero-point and 300 K vibrations. The sheet is cut from the 2H crystal, as r²SCAN+rVV10 relaxes that. Its edges are the free sheet's in HSE06, each moved as spin–orbit coupling moves r²SCAN's. The code is our DFT code, but for the crystal, the spin–orbit shifts and the glass's ε∞, which are VASP's.", "check_against_measurements": {"summary": "This method failed its check, against 20 barriers for holes by photoemission on MoS₂ and WS₂ of one or more layers. A change of insulator was 1.31 eV off (root mean square), where 0.5 was allowed and predicting no change gives 1.28. The values were 1.0 eV off, and the worst, one each of TiO₂ and ZnO, 2.5 eV. Three changes of channel on silica were 0.95 eV off, against 0.57. Six conduction edges by internal photoemission were from 0.4 eV too low to 1.4 eV too high. These figures are from before hydrogen was tethered to the anions in the melt. The channel's gap, which the barrier for electrons subtracts, is unchecked, as are the density, the permittivity and the bonds.", "properties": {}}, "caveats": ["The barriers rest on the dipoles of the film's faces, which the potential and the assumed amount of hydrogen set, and the standard errors leave that out. The potential feels no long-range field, and nothing keeps a film unpolarised. So a stack's barriers are for the film's middle, between faces whose own can differ by 2 eV. An insulator that is grown on a sheet may meet it quite differently, and its screening of the sheet's gap isn't included.", "A stack has a gap if r²SCAN gives it over 0.3 eV at its one k-point. The others are averaged in, and the mean is unsound if they are the majority.", "By our own rule, a cell is partly crystallised if its cations' strongest Bragg peak is over half a perfect crystal's. Glassy ones have 0.15 to 0.4 of it, and some lie between.", "The hybrid's gaps of these glasses can miss those of real films by about 2 eV either way. Silica's is 9.9 eV against a measured 8.9 (Afanas'ev and Stesmans, 2000).", "The quick quench leaves defects in some films, such as molecules of water, or silicon with under four anions."], "this_stack": {"electron_barrier_ev": 2.266, "hole_barrier_ev": 2.941, "r2scan_gap_at_one_k_point_ev": 1.524}, "mean_of_all_stacks": {"electron_barrier_ev": 1.986, "hole_barrier_ev": 3.224, "percent_with_a_gap": 100.0}, "partly_crystallised": false, "strongest_bragg_peak_of_the_cations": 0.267, "closest_pair_across_without_hydrogen": {"atoms": "Te–O", "angstrom": 3.12}, "hydrogens_on_no_anion": 0, "oxygens_with_two_or_more_hydrogens": 1, "quench_ps": 14.1, "structure_from_learned_potential": {"lattice_angstrom": [[12.271, 0.0, 0.0], [-6.135, 10.627, 0.0], [0.0, 0.0, 24.13]], "sites_fractional": [["Mo", 0.1917, 0.6571, 0.0599], ["Te", 0.8562, 0.3233, 0.9863], ["Te", 0.857, 0.324, 0.1349], ["Mo", 0.3568, 0.99, 0.0616], ["Te", 0.0232, 0.6577, 0.9866], ["Te", 0.0259, 0.6557, 0.1337], ["Mo", 0.1904, 0.1571, 0.0617], ["Te", 0.8589, 0.8223, 0.9892], ["Te", 0.8572, 0.8233, 0.1368], ["Mo", 0.3574, 0.4908, 0.0614], ["Te", 0.0231, 0.1555, 0.9867], ["Te", 0.0229, 0.1568, 0.1351], ["Mo", 0.523, 0.8234, 0.0615], ["Te", 0.192, 0.4903, 0.986], ["Te", 0.19, 0.4907, 0.135], ["Mo", 0.524, 0.3243, 0.0618], ["Te", 0.1901, 0.9901, 0.9874], ["Te", 0.1918, 0.9916, 0.1368], ["Mo", 0.6904, 0.6567, 0.0624], ["Te", 0.3569, 0.3235, 0.9874], ["Te", 0.3571, 0.3244, 0.1358], ["Mo", 0.8565, 0.9897, 0.0619], ["Te", 0.5248, 0.6575, 0.9871], ["Te", 0.523, 0.6569, 0.1361], ["Mo", 0.6905, 0.1569, 0.0612], ["Te", 0.358, 0.8247, 0.9862], ["Te", 0.3558, 0.8226, 0.1355], ["Mo", 0.8564, 0.4901, 0.0608], ["Te", 0.5233, 0.1571, 0.9872], ["Te", 0.5238, 0.1569, 0.1358], ["Mo", 0.0256, 0.8247, 0.0626], ["Te", 0.6896, 0.4908, 0.987], ["Te", 0.6909, 0.4902, 0.1364], ["Mo", 0.0236, 0.324, 0.0606], ["Te", 0.69, 0.9893, 0.987], ["Te", 0.6894, 0.9901, 0.1358], ["O", 0.3244, 0.7081, 0.6461], ["Al", 0.4284, 0.3834, 0.4596], ["O", 0.556, 0.9558, 0.4598], ["O", 0.808, 0.4818, 0.3847], ["O", 0.7849, 0.3529, 0.2867], ["O", 0.8003, 0.0964, 0.3235], ["O", 0.6964, 0.6683, 0.7929], ["O", 0.7839, 0.4014, 0.7973], ["O", 0.8269, 0.2781, 0.4038], ["O", 0.1195, 0.3905, 0.7483], ["O", 0.4182, 0.6206, 0.5751], ["O", 0.9985, 0.494, 0.323], ["O", 0.119, 0.9756, 0.4159], ["O", 0.1269, 0.7014, 0.413], ["Al", 0.7892, 0.8512, 0.5782], ["Hf", 0.8263, 0.5814, 0.7632], ["O", 0.8416, 0.9932, 0.6238], ["O", 0.5839, 0.9168, 0.6712], ["Hf", 0.6681, 0.4365, 0.5397], ["O", 0.8121, 0.2501, 0.7306], ["Hf", 0.1684, 0.2131, 0.5358], ["O", 0.4876, 0.9978, 0.7556], ["Hf", 0.9437, 0.3797, 0.7899], ["Al", 0.8293, 0.8117, 0.8189], ["Hf", 0.9342, 0.9231, 0.455], ["O", 0.7934, 0.5726, 0.5977], ["Hf", 0.22, 0.8586, 0.3636], ["O", 0.7594, 0.9247, 0.4354], ["O", 0.0609, 0.3426, 0.3714], ["O", 0.9374, 0.7517, 0.8099], ["O", 0.257, 0.4201, 0.63], ["O", 0.4902, 0.2208, 0.744], ["O", 0.18, 0.7265, 0.8631], ["O", 0.5457, 0.2706, 0.5771], ["Hf", 0.6793, 0.3082, 0.7265], ["Al", 0.8361, 0.4332, 0.4481], ["Hf", 0.7448, 0.1075, 0.6716], ["Hf", 0.1428, 0.6393, 0.4919], ["Al", 0.2581, 0.5627, 0.6095], ["O", 0.8307, 0.163, 0.487], ["O", 0.1455, 0.2641, 0.4499], ["O", 0.3345, 0.7602, 0.4963], ["O", 0.611, 0.8016, 0.3366], ["Al", 0.9172, 0.7602, 0.298], ["O", 0.5148, 0.773, 0.7805], ["O", 0.9964, 0.1386, 0.7167], ["Hf", 0.3554, 0.5802, 0.4945], ["Hf", 0.4836, 0.6417, 0.3698], ["Al", 0.9718, 0.7954, 0.6655], ["O", 0.2894, 0.0466, 0.3378], ["O", 0.1762, 0.2087, 0.3194], ["Hf", 0.0951, 0.0248, 0.3399], ["Hf", 0.0878, 0.3213, 0.6696], ["O", 0.9094, 0.9021, 0.2977], ["Hf", 0.1209, 0.0731, 0.7696], ["O", 0.037, 0.9471, 0.6962], ["O", 0.7613, 0.8303, 0.8789], ["O", 0.1975, 0.5423, 0.5419], ["O", 0.9853, 0.4605, 0.468], ["O", 0.561, 0.4979, 0.5792], ["O", 0.8442, 0.7755, 0.4007], ["Hf", 0.9946, 0.3021, 0.4564], ["O", 0.0264, 0.2776, 0.2649], ["O", 0.916, 0.2196, 0.8202], ["O", 0.5475, 0.1633, 0.3949], ["Hf", 0.8932, 0.2815, 0.3282], ["O", 0.2328, 0.8093, 0.7312], ["Hf", 0.8933, 0.1427, 0.5634], ["Hf", 0.5361, 0.7618, 0.6265], ["Al", 0.1871, 0.7015, 0.6753], ["O", 0.647, 0.4648, 0.7294], ["Al", 0.394, 0.399, 0.6005], ["O", 0.3651, 0.2585, 0.4111], ["O", 0.9184, 0.2537, 0.636], ["O", 0.025, 0.629, 0.5527], ["O", 0.7894, 0.3642, 0.579], ["Al", 0.2374, 0.3814, 0.7922], ["O", 0.0752, 0.1705, 0.6151], ["O", 0.7187, 0.1061, 0.5851], ["O", 0.0762, 0.8442, 0.3194], ["O", 0.8232, 0.5659, 0.4832], ["O", 0.0446, 0.8453, 0.4946], ["Hf", 0.6455, 0.5655, 0.6572], ["O", 0.2693, 0.1658, 0.721], ["O", 0.4668, 0.3985, 0.6645], ["O", 0.6873, 0.7372, 0.6249], ["O", 0.3785, 0.4786, 0.4265], ["O", 0.7921, 0.6168, 0.3196], ["Al", 0.5665, 0.9144, 0.7468], ["O", 0.9467, 0.6446, 0.2578], ["O", 0.5894, 0.4609, 0.4673], ["Al", 0.4155, 0.3106, 0.7254], ["O", 0.1668, 0.2245, 0.8131], ["O", 0.3055, 0.2312, 0.5933], ["O", 0.2025, 0.9696, 0.791], ["Al", 0.3936, 0.1333, 0.3925], ["O", 0.8309, 0.6871, 0.698], ["Hf", 0.3547, 0.0276, 0.7293], ["O", 0.2146, 0.5487, 0.4375], ["O", 0.2998, 0.5242, 0.3371], ["O", 0.836, 0.4658, 0.6913], ["O", 0.246, 0.1111, 0.5081], ["Hf", 0.7313, 0.5917, 0.4039], ["O", 0.2696, 0.7478, 0.3266], ["Hf", 0.1679, 0.5776, 0.36], ["Hf", 0.2296, 0.3395, 0.3779], ["O", 0.98, 0.0537, 0.5192], ["Al", 0.8644, 0.5178, 0.3133], ["Hf", 0.9167, 0.713, 0.5407], ["O", 0.101, 0.5165, 0.6494], ["O", 0.2842, 0.934, 0.5344], ["Hf", 0.5155, 0.6174, 0.7739], ["Al", 0.4099, 0.93, 0.4945], ["O", 0.8084, 0.7889, 0.5134], ["O", 0.0471, 0.466, 0.8584], ["Hf", 0.3691, 0.1096, 0.5752], ["O", 0.0494, 0.2977, 0.5356], ["O", 0.3892, 0.4159, 0.7664], ["Al", 0.2001, 0.9634, 0.4793], ["Al", 0.6244, 0.8626, 0.4779], ["O", 0.9253, 0.9742, 0.7981], ["Hf", 0.7879, 0.9369, 0.3503], ["O", 0.3489, 0.0305, 0.648], ["O", 0.0048, 0.5945, 0.7701], ["Al", 0.6497, 0.2039, 0.5825], ["O", 0.6451, 0.8562, 0.5513], ["Al", 0.8856, 0.0917, 0.7789], ["O", 0.7006, 0.317, 0.4833], ["Hf", 0.6554, 0.1498, 0.4505], ["O", 0.7354, 0.0121, 0.7486], ["O", 0.9678, 0.0427, 0.3864], ["O", 0.3442, 0.396, 0.5222], ["Hf", 0.1171, 0.7707, 0.7982], ["O", 0.0495, 0.7074, 0.6545], ["O", 0.3313, 0.535, 0.8245], ["O", 0.637, 0.1879, 0.6591], ["Al", 0.9874, 0.0374, 0.658], ["O", 0.5258, 0.6342, 0.6919], ["O", 0.3285, 0.9729, 0.4333], ["Hf", 0.9284, 0.5035, 0.6213], ["O", 0.9348, 0.8414, 0.6022], ["O", 0.5764, 0.5574, 0.3643], ["O", 0.5138, 0.7096, 0.4507], ["O", 0.5211, 0.0884, 0.5269], ["H", 0.0037, 0.2388, 0.2285], ["H", 0.6945, 0.303, 0.2852], ["H", 0.0849, 0.2514, 0.2812], ["H", 0.0298, 0.6667, 0.2455], ["H", 0.7991, 0.916, 0.8911], ["H", 0.0469, 0.4068, 0.8845], ["H", 0.2994, 0.5881, 0.8373], ["H", 0.1371, 0.6351, 0.8694]]}, "structure_after_r2scan": {"lattice_angstrom": [[12.271, 0.0, 0.0], [-6.135, 10.627, 0.0], [0.0, 0.0, 24.13]], "sites_fractional": [["Mo", 0.2438, 0.6309, 0.0674], ["Te", 0.9081, 0.299, 0.9939], ["Te", 0.9071, 0.2988, 0.1408], ["Mo", 0.4077, 0.965, 0.0681], ["Te", 0.0756, 0.633, 0.9941], ["Te", 0.0787, 0.6314, 0.1414], ["Mo", 0.2421, 0.131, 0.0681], ["Te", 0.9114, 0.7989, 0.9944], ["Te", 0.9082, 0.7999, 0.1423], ["Mo", 0.4084, 0.4654, 0.0676], ["Te", 0.0755, 0.1317, 0.9932], ["Te", 0.0755, 0.132, 0.1423], ["Mo", 0.5758, 0.7989, 0.0677], ["Te", 0.2423, 0.4648, 0.9923], ["Te", 0.2431, 0.4652, 0.1427], ["Mo", 0.5762, 0.2995, 0.0676], ["Te", 0.2416, 0.9648, 0.9932], ["Te", 0.2434, 0.9664, 0.1438], ["Mo", 0.7417, 0.6315, 0.068], ["Te", 0.4084, 0.2982, 0.9933], ["Te", 0.4092, 0.2992, 0.1422], ["Mo", 0.908, 0.9661, 0.068], ["Te", 0.5759, 0.6322, 0.9928], ["Te", 0.575, 0.6319, 0.1424], ["Mo", 0.7401, 0.1309, 0.0681], ["Te", 0.4091, 0.7989, 0.9929], ["Te", 0.4091, 0.7982, 0.1424], ["Mo", 0.9074, 0.4666, 0.068], ["Te", 0.5743, 0.1315, 0.9932], ["Te", 0.5745, 0.1322, 0.1426], ["Mo", 0.0779, 0.8004, 0.0693], ["Te", 0.7423, 0.4663, 0.9926], ["Te", 0.7407, 0.4655, 0.1427], ["Mo", 0.0769, 0.2995, 0.0677], ["Te", 0.7414, 0.9666, 0.9938], ["Te", 0.7412, 0.9652, 0.143], ["O", 0.3103, 0.7122, 0.6453], ["Al", 0.4151, 0.3897, 0.4581], ["O", 0.544, 0.9627, 0.4579], ["O", 0.7941, 0.487, 0.382], ["O", 0.7746, 0.3584, 0.2844], ["O", 0.7899, 0.1033, 0.3237], ["O", 0.6814, 0.6803, 0.793], ["O", 0.7734, 0.4082, 0.7958], ["O", 0.8159, 0.2866, 0.4023], ["O", 0.1058, 0.3957, 0.7471], ["O", 0.4048, 0.6264, 0.5737], ["O", 0.9869, 0.5015, 0.3221], ["O", 0.104, 0.9731, 0.413], ["O", 0.1151, 0.7091, 0.4119], ["Al", 0.7758, 0.8574, 0.5767], ["Hf", 0.8175, 0.5854, 0.7605], ["O", 0.8284, 0.9998, 0.6223], ["O", 0.5698, 0.9225, 0.6692], ["Hf", 0.6552, 0.4428, 0.5376], ["O", 0.7988, 0.2558, 0.7294], ["Hf", 0.1554, 0.2195, 0.5343], ["O", 0.4786, 0.0102, 0.7524], ["Hf", 0.9318, 0.3828, 0.789], ["Al", 0.8215, 0.8152, 0.8192], ["Hf", 0.9226, 0.9291, 0.4537], ["O", 0.7804, 0.5776, 0.5962], ["Hf", 0.2067, 0.8648, 0.3618], ["O", 0.7487, 0.934, 0.4339], ["O", 0.0489, 0.3502, 0.3706], ["O", 0.9272, 0.755, 0.8058], ["O", 0.2437, 0.4248, 0.6282], ["O", 0.4743, 0.2275, 0.7425], ["O", 0.1708, 0.7315, 0.8595], ["O", 0.5312, 0.2765, 0.5745], ["Hf", 0.6647, 0.3132, 0.7265], ["Al", 0.8226, 0.4387, 0.4453], ["Hf", 0.7303, 0.1142, 0.6702], ["Hf", 0.1299, 0.6467, 0.4912], ["Al", 0.2451, 0.5678, 0.6079], ["O", 0.8185, 0.1705, 0.4852], ["O", 0.1333, 0.2716, 0.4489], ["O", 0.3238, 0.766, 0.4944], ["O", 0.6003, 0.8075, 0.3351], ["Al", 0.9083, 0.7668, 0.2912], ["O", 0.4977, 0.7797, 0.7786], ["O", 0.9822, 0.1438, 0.7154], ["Hf", 0.3439, 0.5885, 0.4927], ["Hf", 0.4719, 0.648, 0.368], ["Al", 0.9582, 0.8011, 0.6642], ["O", 0.2761, 0.0535, 0.3364], ["O", 0.1639, 0.2145, 0.3189], ["Hf", 0.0833, 0.0291, 0.3372], ["Hf", 0.0744, 0.3263, 0.6681], ["O", 0.8989, 0.9082, 0.2957], ["Hf", 0.1074, 0.0791, 0.7685], ["O", 0.023, 0.9528, 0.6947], ["O", 0.7853, 0.8286, 0.8874], ["O", 0.1842, 0.5494, 0.5405], ["O", 0.9723, 0.4688, 0.4663], ["O", 0.5484, 0.5038, 0.5776], ["O", 0.8267, 0.7815, 0.4004], ["Hf", 0.9831, 0.3109, 0.4552], ["O", 0.0185, 0.2823, 0.2664], ["O", 0.9022, 0.2229, 0.8188], ["O", 0.5352, 0.1693, 0.3932], ["Hf", 0.8822, 0.2884, 0.3262], ["O", 0.2225, 0.8179, 0.7282], ["Hf", 0.879, 0.1489, 0.5616], ["Hf", 0.5227, 0.7668, 0.6253], ["Al", 0.1727, 0.7057, 0.674], ["O", 0.6359, 0.4713, 0.7283], ["Al", 0.3817, 0.4044, 0.5988], ["O", 0.3521, 0.2643, 0.4099], ["O", 0.9052, 0.2601, 0.6346], ["O", 0.0105, 0.6341, 0.5514], ["O", 0.7752, 0.3694, 0.577], ["Al", 0.2246, 0.3882, 0.7913], ["O", 0.0621, 0.1766, 0.6139], ["O", 0.7045, 0.1128, 0.5837], ["O", 0.0655, 0.849, 0.3152], ["O", 0.8104, 0.5724, 0.4808], ["O", 0.0317, 0.8509, 0.4939], ["Hf", 0.6328, 0.5716, 0.6558], ["O", 0.2528, 0.1724, 0.7183], ["O", 0.4543, 0.4046, 0.663], ["O", 0.6738, 0.7421, 0.6228], ["O", 0.3657, 0.4855, 0.4253], ["O", 0.7846, 0.6271, 0.3176], ["Al", 0.552, 0.9212, 0.7447], ["O", 0.9332, 0.6461, 0.2538], ["O", 0.5762, 0.4679, 0.4655], ["Al", 0.3996, 0.3163, 0.7235], ["O", 0.155, 0.2309, 0.8118], ["O", 0.2927, 0.2367, 0.5912], ["O", 0.1897, 0.9757, 0.7886], ["Al", 0.3817, 0.1401, 0.3905], ["O", 0.8173, 0.6915, 0.6962], ["Hf", 0.341, 0.0343, 0.7269], ["O", 0.2008, 0.5544, 0.4368], ["O", 0.2874, 0.5314, 0.3363], ["O", 0.8219, 0.4694, 0.6895], ["O", 0.229, 0.114, 0.5061], ["Hf", 0.7189, 0.5978, 0.4012], ["O", 0.2589, 0.7547, 0.3261], ["Hf", 0.156, 0.5848, 0.3591], ["Hf", 0.217, 0.3466, 0.3768], ["O", 0.9655, 0.059, 0.518], ["Al", 0.8525, 0.524, 0.3107], ["Hf", 0.9021, 0.7185, 0.5393], ["O", 0.0874, 0.5207, 0.6479], ["O", 0.2703, 0.9376, 0.532], ["Hf", 0.5012, 0.6255, 0.7728], ["Al", 0.3976, 0.9359, 0.4923], ["O", 0.7946, 0.7945, 0.5121], ["O", 0.0324, 0.4713, 0.8577], ["Hf", 0.3552, 0.1145, 0.5723], ["O", 0.0358, 0.3042, 0.5343], ["O", 0.3753, 0.4229, 0.7642], ["Al", 0.1866, 0.9674, 0.4769], ["Al", 0.613, 0.8699, 0.4759], ["O", 0.9106, 0.9777, 0.797], ["Hf", 0.777, 0.9423, 0.3489], ["O", 0.3372, 0.0386, 0.6454], ["O", 0.9973, 0.6003, 0.7658], ["Al", 0.635, 0.2099, 0.5814], ["O", 0.6332, 0.8639, 0.5495], ["Al", 0.8704, 0.0946, 0.7777], ["O", 0.6875, 0.3235, 0.4811], ["Hf", 0.6443, 0.1571, 0.4486], ["O", 0.7211, 0.0177, 0.7469], ["O", 0.9575, 0.0472, 0.3849], ["O", 0.3314, 0.4021, 0.5208], ["Hf", 0.1067, 0.776, 0.7955], ["O", 0.0353, 0.7125, 0.6532], ["O", 0.3175, 0.542, 0.823], ["O", 0.6235, 0.1959, 0.6578], ["Al", 0.9741, 0.0435, 0.6566], ["O", 0.5135, 0.6414, 0.6907], ["O", 0.317, 0.9797, 0.4314], ["Hf", 0.9138, 0.5076, 0.6195], ["O", 0.9209, 0.8466, 0.6009], ["O", 0.5628, 0.5621, 0.3619], ["O", 0.5033, 0.7167, 0.4487], ["O", 0.5076, 0.0942, 0.5251], ["H", 0.995, 0.2495, 0.2291], ["H", 0.6848, 0.3071, 0.2799], ["H", 0.0749, 0.2522, 0.2823], ["H", 0.0143, 0.6641, 0.2398], ["H", 0.8257, 0.915, 0.899], ["H", 0.0304, 0.4182, 0.8876], ["H", 0.2859, 0.5949, 0.8364], ["H", 0.1251, 0.6404, 0.8674]]}, "definitions": "The barrier for holes is the channel's valence edge less the insulator's, and that for electrons is the insulator's conduction edge less the channel's. By our own rule, the glass's valence edge passes over one filled level for every 20 anions, which in oxides usually puts it 0.2 to 0.7 eV under the highest, and with nitrogen can put it further. Its conduction edge passes over up to as many empty levels that are spread over fewer than ten atoms.", "run_times": ["r²SCAN and HSE06 on the channel in our DFT code, 2 runs (3 to 12 atoms): 17 to 235 s each on 16 vCPUs (AMD EPYC, Intel Xeon).", "melt, quench and vibrations of the glass with PET-MAD, 6 runs (112 atoms): 1,629 to 2,533 s each on 4 vCPUs (AMD EPYC).", "r²SCAN relaxation of the glass in our DFT code, 6 runs (112 atoms): 223 to 724 s each on 16 vCPUs (AMD EPYC, Intel Xeon).", "levels of the glass in our DFT code, once with HSE06 and twice with dielectric-dependent PBE0, 6 runs (112 atoms): 414 to 774 s each on 16 vCPUs (AMD EPYC, Intel Xeon).", "melt and quench of the film with PET-MAD, 16 runs (152 atoms): 2,379 to 5,106 s each on 4 vCPUs (AMD EPYC).", "relaxation of the sheet on the film with PET-MAD and D3, 16 runs (188 atoms): 574 to 881 s each on 4 vCPUs (AMD EPYC).", "r²SCAN+rVV10 relaxation of the stack in our DFT code, 16 runs (188 atoms): 121 to 443 s each on 16 vCPUs (AMD EPYC, Intel Xeon)."]}